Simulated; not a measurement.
{"formula": "TiAuGa", "space_group": "P6_3/mmc", "property": "Mössbauer parameters", "of": {"nucleus": "197Au"}, "method": {"name": "r²SCAN", "program": "dft", "known_error": "Those of linear gold(I) were 11 to 38% too small, and those of square-planar gold(III) up to 1.9 mm/s off, most of all where the measured one is near zero. These runs use the DFT code's usual PAW data, as the ground state did."}, "notes": ["The hyperfine field rests on the calculated magnetic order, leaves out its orbital and dipolar parts, which can be as large, and isn't given as a value. It has hardly been tested at this nucleus, and may be several times off.", "Spin–orbit coupling is left out, which can move the gradients at and beside Au. In our tests it moved some heavy elements' by next to nothing, and Bi's in Bi₂Se₃ by over half.", "The gradients are those of the magnetic state, whose order, uneven filling of the orbitals or slight distortion can give a site a gradient or an asymmetry that the structure's symmetry forbids.", "The line was fitted to shifts from −1.47 to +2.45 mm/s, so one outside that range may be further off.", "The remaining notes are on the crystal's structure and ground state.", "r²SCAN can give a metal moments that are too large, or that the real one lacks, and can choose the wrong order."], "caution": "The crystal's structure or ground state is in some doubt; see the notes after the results.", "structure": {"cell": {"a": 4.385, "c": 5.915}, "sites": [["Ti", "2a", 0, 0, 0], ["Au", "2c", "1/3", "2/3", 0.25], ["Ga", "2d", "1/3", "2/3", 0.75]], "relaxed_in": "r²SCAN", "starting_structure": "a calculated one, made by putting other elements into a structure from the Materials Project or the Crystallography Open Database and relaxing it with the learned potential PET-OMat"}, "values": {"sites": {"Au": {"isomer_shift_mm_per_s": null, "quadrupole_splitting_mm_per_s": 1.84, "Vzz_1e21_V_per_m2": 17.3, "asymmetry": 0.0, "Vzz_axis": "along c", "contact_hyperfine_field_T": null}}}, "ground_state": {"method": "r²SCAN", "program": "dft", "energy_above_hull_meV_per_atom": 9, "magnetic_order": "antiferromagnetic"}, "notes_on_the_results": {"notes": ["The parameters are for atoms at rest. Velocities are for the γ ray of 77.3 keV. The splitting has the sign of eQVzz, for the ground level's tabulated quadrupole moment Q of +547 mb (Stone, IAEA, INDC(NDS)-0833, 2021).", "At Au the isomer shift comes out as +4.12 mm/s.", "At Au the calculation gives a contact hyperfine field of size 10.4 T.", "By Löwdin's projections in the DFT code, Au's d orbitals hold 9.52 electrons, and dxy + dx²−y² − (dxz + dyz)/2 − dz² is −0.07, with z along the axis of Vzz. These counts move charge from anions to cations, so they compare only between sites with like neighbours, and to about 0.03 electron. A positive imbalance makes Vzz more positive, but uneven p orbitals, which aren't counted, often outweigh it.", "The isomer shift is against a source in Pt, from the density at the nucleus by a straight line that is fitted to the measured shifts of 12 sites. It misses those by nearly a fifth of their range, so the shift isn't given as a value.", "The remaining notes are on the crystal's structure and ground state.", "The crystal lies 9 meV per atom above another structure of this formula, one from our own calculations in space group P6_3mc.", "A non-collinear magnetic order, of which none was calculated, is likely to be lower.", "In its magnetic order, a distortion strains the crystal by up to 0.3%, which is averaged out in the structure that is given."]}, "run_times": {"this_property": ["r²SCAN single point with electric field gradients (12 atoms, 960 k-points, spin-polarised): 40 s on 16 vCPUs (Intel Xeon).", "r²SCAN single point with electric field gradients on a coarser k-mesh as a check (12 atoms, 450 k-points, spin-polarised): 2.0 min on 4 vCPUs (Intel Xeon).", "r²SCAN single point (12 atoms, 648 k-points, spin-polarised): 46 s on 16 vCPUs (AMD EPYC).", "Together these used 31 vCPU-minutes."]}}